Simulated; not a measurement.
{"formula": "CuNi5S8", "space_group": "F-43m", "property": "optical response and colour of a metal", "method": {"name": "r²SCAN", "program": "dft", "known_error": "In our tests on 21 metals, its reflectance near 633 nm missed the measured one by 4 percentage points in the median, but by 19 to 28 in copper, TiN and AuAl₂, and in an earlier test by 38 in VN."}, "notes": ["The spectrum is that of independent particles, without local fields or spin–orbit coupling. The free electrons' damping isn't calculated, but taken as 0.1 eV. The transitions between bands are smeared by 0.1 eV, and their lifetimes, which would smooth peaks and dips, are left out.", "A reflectance is a flat surface's at normal incidence, and the colour is that of its mirror reflection in daylight. They and ε are means over polarisations. The film is free-standing and has that mean ε, and the sunlight is AM1.5G. The sphere is far smaller than the wavelength, and a value for a range is a mean over photon energy.", "These are the figures of the magnetic order that is given, and can change much with that order. The plasma energy and colour can be far off if the moments are false.", "The lowest plasmon is taken as the first energy at which ε₁ rises through zero with an ε₂ under 2, or under 5 if that zero is sharp. The strongest peak of energy loss can lie far higher. Over 8 eV ε₁ often grazes zero, so the plasmon can be many eV wide, and another zero could have counted. Its energy hasn't been tested against measurement.", "The remaining notes are on the crystal's structure and ground state.", "Without a U, r²SCAN can turn an insulating sulfide or selenide with moments into a metal, as r²SCAN did GaV₄S₈ in our tests, though most such metals had no gap in HSE06 either.", "r²SCAN can give a metal moments that are too large, or that the real one lacks, and can choose the wrong order."], "values": {"unscreened_plasma_energy_of_free_electrons_eV": 2.34, "lowest_plasmon_eV": 21.54, "interband_onset_eV": null, "reflectance_percent": {"450 nm": 49, "550 nm": 49, "633 nm": 54, "650 nm": 55}, "permittivity_at_633_nm": {"ε1": -2.7, "ε2": 17}, "interband_ε2": {"0.5 eV": 57, "0.75 eV": 25, "1 eV": 25, "1.25 eV": 22, "1.5 eV": 21, "2 eV": 16, "3 eV": 9.4, "5 eV": 3.8}, "plasmonic_quality_−ε1/ε2_at_633_nm": 0.16, "colour_CIELAB": {"L*": 76, "a*": 2, "b*": 2, "C*": 3}, "sunlight_absorbed_by_an_opaque_piece_percent": 47, "daylight_through_a_10_nm_film_percent": 30, "absorption_of_a_small_sphere_in_water_um2_per_um3": {"400 to 700 nm": 20, "700 to 1350 nm": 5.8}, "mean_interband_ε2_from_800_to_2500_nm": 27}, "structure": {"cell": {"a": 9.487}, "sites": [["Cu", "4a", 0, 0, 0], ["Ni", "4c", 0.25, 0.25, 0.25], ["Ni", "16e", 0.6249, 0.6249, 0.6249], ["S", "16e", 0.3836, 0.3836, 0.3836], ["S", "16e", 0.8644, 0.8644, 0.8644]], "relaxed_in": "r²SCAN", "starting_structure": "a calculated one from the Alexandria database"}, "ground_state": {"method": "r²SCAN", "program": "dft", "energy_above_hull_meV_per_atom": 4, "magnetic_order": "ferrimagnetic"}, "notes_on_the_results": {"notes": ["The mean ε₁ first rises through zero at 0.81 eV, but with an ε₂ of 25 that is too damped to count as a plasmon. The lowest zero that is sharp, or has little loss, is the plasmon at 21.54 eV.", "Up to 8 eV, the mean ε₂ of the transitions between bands has a local peak of 4.9 at 5.2 eV. It is already over 1 at 0.3 eV, the lowest energy that is looked at, so no onset is given. A clear window, in which it stays under 1 just above the plasmon, is looked for only where the plasmon lies under 5 eV.", "Between 0.5 and 5 eV, a small sphere of it in water absorbs with its most prominent peak at 4.16 eV, where its cross-section for each volume is 83 μm² per μm³ and ε is −1.2 + 4.0i. The sphere's plasmon needs ε₁ near −3.5 and a small ε₂."]}, "run_times": {"this_property": ["r²SCAN single point with independent-particle optics (14 atoms, 432 k-points, 171 bands, k·p interpolation between the k-points, spin-polarised): 2.5 min on 4 vCPUs (AMD EPYC)."]}}